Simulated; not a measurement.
{"reaction": "[Co(NO₃)(H₂O)₅]²⁺ ⇌ [Co(NO₃)(OH)(H₂O)₄]⁺ + H⁺", "what": "Loss of a proton from Co(III) with 1 × nitrate, at a net charge of +2", "ligand": {"name": "nitrate", "as_a_neutral_molecule": "HNO₃", "SMILES_without_its_movable_protons,_and_with_its_donors_numbered": "[O-:1][N+]([O-:2])=[O:3]"}, "about": "An equilibrium in water at 25 °C and infinite dilution, of the sort that decides what wet etches, cleans and polishes dissolve and keep in solution. A complex here has one central atom, and is given in its lowest form found, with whatever number of bound waters that has. Ions and ligands are crossed to fill series, so many of these species would really precipitate, polymerise or react further, or form too slowly to be seen, and none of that is considered.", "series": ["Loss of a proton from M(III) with 1 × nitrate, at a net charge of +2", "Loss of a proton from Co(III) with 1 × L, at a net charge of +2", "Loss of a proton from Co(III) with n × nitrate, at a net charge of +3 − n", "Loss of a proton from Co(III) with 1 × nitrate, at a net charge of q"], "method": {"solvent": "There are two models of the water, both inside a continuum. The fuller one gives each solute 12 explicit outer waters, beyond any that are bound to its centre. The other has no outer waters. The continuum has no hydrogen bonds, and hydrates small or highly charged ions too weakly, so without outer waters a reaction that neutralises charge is often too favourable by many powers of ten.", "structures": "The learned potential OrbMol-v2, with a cheap continuum and corrections from DFT, searched the number of bound waters, the donors, the protons' places, the shape and the conformation. The lowest forms were then relaxed in B3LYP-D4 by PySCF, in C-PCM water with SMD's radii, with def2-SVP on H to F, def2-TZVP on heavier atoms (less the main groups' f functions), and diffuse functions on N, chalcogens and halogens. They were ranked by their free energy in ωB97M-V, the main method, less 8 kJ/mol for each bound water, which is our estimate of its gain from outer waters. The lowest was given outer waters, as were any close second and any likely form with one or two more bound waters, which may last only among outer ones. The lowest of those was then taken, by that method and the potential's vibrations, or by DFT's own where those were in doubt. It's used in every method. The model with no outer waters uses the form from which that cluster was begun, which needn't be its own lowest. Except under its clusters, a species is described below as it is with no outer waters.", "outer_waters": "The learned potential searched about 250 arrangements of the outer waters on that form, and B3LYP-D4 relaxed the whole of the likeliest cluster in which the solute keeps its protons and ligands. Its vibrations are from one-sided differences of DFT's forces, less the potential's estimate of their anharmonic error. A solute X has the chemical potential of X(H₂O)₁₂, less that of (H₂O)₁₂ at a twelfth of the liquid's concentration. One minimum so stands for the liquid's many arrangements. Bound waters may come off as it relaxes, which leaves more than 12 outer ones, and those further ones are subtracted at water's own chemical potential. The solute's conformation isn't searched again among the waters, so it may keep an inner hydrogen bond that they would really open. A free ligand, or an ion with only water's ligands, usually has the mean of two or three independent searches. Any CCSD(T) value with outer waters is ωB97M-V's, plus what CCSD(T) changes in the reaction without them, in which each proton is for this counted as H₃O⁺ less H₂O. There is none if a species has another form among the waters.", "free_energies": "All methods share the terms for nuclear motion: a rigid rotor with B3LYP-D4's unscaled harmonic vibrations, from differences of its forces, with Grimme's free-rotor entropy for modes under about 100 cm⁻¹. Small imaginary wavenumbers, which waters' nearly free turns often give, count as real. The terms include the spin's multiplicity and the symmetry number, which for a complex and its clusters is that of its donors on the nearest ideal polyhedron, halved if it's chiral and its ligand isn't. A linear complex has the whole molecule's, if that is larger. Other forms, conformers and orbital degeneracy aren't counted. Solutes are at 1 mol/L, and water is the pure liquid.", "stand_ins": "So it searched again, with a closed-shell element standing in for the centre, for the forms of [Co(NO₃)(H₂O)₅]²⁺, and for the forms of [Co(NO₃)(OH)(H₂O)₄]⁺. DFT relaxed both results with the real element, and the second was taken if it was clearly lower or a new form.", "energies": "Final energies are single points by PySCF, in the def2-TZVPD basis with density fitting, in SMD's continuum of water at 25 °C, with SMD18's radii for Br and I and at least 2 Å for each metal. Elements past Kr have def2's scalar-relativistic core potentials, and there is no other relativity, no spin–orbit coupling and no counterpoise correction. The second continuum is C-PCM, with 1.2 times the van der Waals radii (1.32 Å for H, and at least 2.4 Å for metals) and no surface tensions. The values in a vacuum are on the same structures. There most ions with two or more negative charges don't bind their last electrons, which only the basis holds in. CCSD(T) is a composite estimate of its basis limit in a vacuum, with ωB97M-V's solvation energy added: Hartree–Fock in quadruple zeta, MP2's correlation extrapolated from triple and quadruple zeta (both by PySCF), and Psi4's DLPNO-CCSD(T) less its local MP2 in triple zeta, with its normal cut-offs, but for a tight one on pairs and looser ones on triples. The bases are jun-cc-pV(n+d)Z for H, B to F and Al to Cl, cc-pwCVnZ for the d block, and aug-cc-pwCVnZ less its highest diffuse shell for the heavier p block, with core potentials from Cu on. The d block's outer cores and the heavier p block's d shells are correlated, and other cores are frozen. On 14 small reactions of ours, the local approximation was 0.014 eV (0.6% of their mean size) from canonical CCSD(T) on average, and at most 0.04 eV (3%), and bound every complex a little too weakly.", "water": "With outer waters, a water molecule's chemical potential is the step from (H₂O)₁₂ to (H₂O)₁₃, by the means of about 16 searches of each. Without them, it's that of one molecule in the continuum, at 55.34 mol/L.", "protons": "With outer waters, the proton's chemical potential is calculated, as the step from (H₂O)₁₂ to H⁺(H₂O)₁₂. Without them it isn't calculated: its hydration free energy is −1112.5 kJ/mol, which Tissandier and colleagues derived from measurements (as given by Kelly, Cramer and Truhlar, J. Phys. Chem. B 111, 408).", "properties": "Charges, spins and Wiberg's bond orders are of ωB97M-V's orbitals in SMD, in intrinsic atomic orbitals that are built on the free atoms' Hartree–Fock orbitals. The frontier levels are that calculation's too, where the lowest empty one is often a diffuse state, and the dipole is about the centre of mass.", "tests": "Of 464 species that were searched again with twice the starts, 13 came out over 14 kJ/mol lower with outer waters, which is 2.5 powers of ten in a constant, and 13 as much higher. The largest fall was 25 kJ/mol. Of 925 searches of outer waters on ions that had several, 1 ended over 25 kJ/mol above their middle one, or the lower of two. Such a stray is left out, but wouldn't be noticed in a complex with a ligand, which nearly always has only one. In 189 reactions with no outer waters, ωB97M-V/def2-QZVPPD was 2.9 kJ/mol from the main method on average (4.2% of their free energies' mean size). In 189 reactions with no outer waters, ωB97M-V by Psi4 was 0.9 kJ/mol from the main method on average (1.3% of their free energies' mean size).", "runs": "The runs below include those on rival forms, whose warnings needn't apply to the forms that are used."}, "doubts": ["Some of these results are doubtful; see the notes after them."], "results": [{"model": "with 12 outer waters", "equation": "[Co(NO₃)(H₂O)₅]²⁺ ⇌ [Co(NO₃)(OH)(H₂O)₄]⁺ + H⁺", "known_error": "Against 183 pKa values of complexes and oxoacids that were measured, or follow from measured constants, ωB97M-V's values with 12 outer waters were 1.6 powers of ten off on average (26% of their mean size), with a mean error of −0.3. The other methods' average misses were: PBE0-D3(BJ) 2.2, r²SCAN-D4 2.6, CCSD(T) 2.1 (on 81). Between like-charged cases that differ only in the ion or the ligand, the 1548 changes were off by 55% of their measured mean size, and 90% of the 1221 of a power of ten or more had the right sign. Within one oxidation state, the 563 changes were off by 80% of their measured mean size, and 85% of the 362 of a power of ten or more had the right sign. The check of ωB97M-V, whose marks were 2 powers of ten, 50% and 85%, was missed. For the 27 with this case's charges, the mean error was −0.4, with a standard deviation of 1.6. Too few have this ion or this ligand to give an error for those.", "scatter": "Independent searches of one solute's outer waters scatter by about 6 kJ/mol, which here is a standard deviation of about 1.4 in the value.", "pKa": {"ωB97M-V": 4.6, "PBE0-D3(BJ)": 3.5, "r²SCAN-D4": 2.6, "CCSD(T)": 3.2}, "agreement": "The 4 methods agree in sign, and span 2.0, or 43% of ωB97M-V's value. They share the structures and the model of the water, whose errors aren't in that spread."}, {"model": "with no outer waters", "equation": "[Co(NO₃)(H₂O)₅]²⁺ ⇌ [Co(NO₃)(OH)(H₂O)₄]⁺ + H⁺", "known_error": "Against 184 pKa values of complexes and oxoacids that were measured, or follow from measured constants, ωB97M-V's values with no outer waters were 3.7 powers of ten off on average (61% of their mean size), with a mean error of −1.6. The other methods' average misses were: PBE0-D3(BJ) 3.7, r²SCAN-D4 3.6, LC-ωPBE-D3(BJ) 3.8, CCSD(T) 4.3 (on 98). Between like-charged cases that differ only in the ion or the ligand, the 1583 changes were off by 91% of their measured mean size, and 87% of the 1256 of a power of ten or more had the right sign. Within one oxidation state, the 564 changes were off by 118% of their measured mean size, and 85% of the 363 of a power of ten or more had the right sign. The check of ωB97M-V, whose marks were 2 powers of ten, 50% and 85%, was missed. For the 27 with this case's charges, the mean error was −3.1, with a standard deviation of 2.6. Too few have this ion or this ligand to give an error for those.", "pKa": {"ωB97M-V": -3.8, "PBE0-D3(BJ)": -1.2, "r²SCAN-D4": -2.5, "LC-ωPBE-D3(BJ)": -1.3, "CCSD(T)": -3.6}, "agreement": "The 5 methods agree in sign, and span 2.6, or 68% of ωB97M-V's value. They share the structures and the model of the water, whose errors aren't in that spread.", "in_another_continuum": {"ωB97M-V in C-PCM": -9.1}}], "free_energy's_parts_kJ_per_mol": {"ωB97M-V energy in a vacuum": 526.0, "ωB97M-V SMD solvation": 620.2, "the protons' cited hydration": -1112.5, "B3LYP-D4 nuclear motion, with spin and symmetry": -55.5, "total with no outer waters": -21.8, "ωB97M-V change to the model with outer waters": 48.1, "total with 12 outer waters": 26.3}, "species": [{"species": "[Co(NO₃)(H₂O)₅]²⁺", "spin": "singlet", "spins_tried": ["singlet", "quintet"], "coordination_number": 6, "shape": "octahedral", "opposite_each_other": ["H₂O and H₂O", "H₂O and H₂O", "H₂O and O of NO₃"], "bonds_to_the_centre": [{"donor": "O of NO₃", "B3LYP-D4_lengths_Å": [1.9], "ωB97M-V_bond_orders": [0.41]}, {"donor": "H₂O", "B3LYP-D4_lengths_Å": [1.906, 1.915, 1.915, 1.921, 1.925], "ωB97M-V_bond_orders": [0.39, 0.36, 0.36, 0.34, 0.34]}], "ωB97M-V_charges_e": {"Co": 1.51, "NO₃": -0.64, "H₂O, on average": 0.22}, "most_positive_proton": {"on": "O", "ωB97M-V_charge_e": 0.459, "B3LYP-D4_bond_length_Å": 0.976}, "ωB97M-V_levels_eV": {"highest filled": -11.414, "lowest empty": -1.457}, "ωB97M-V_dipole_D": 18.71, "ωB97M-V_SMD_solvation_energy_kJ_per_mol": -1039.5, "CCSD_T1_diagnostic": 0.0275, "B3LYP-D4_zero_point_energy_kJ_per_mol": 387.7, "symmetry_number": 4, "searched": {"relaxations by the learned potential": 1232, "constitutions ranked by DFT": 42, "forms that DFT began to relax": 30}, "other_forms": [{"form": "[Co(NO₃)(H₂O)₅]²⁺", "spin": "quintet", "shape": "pentagonal bipyramidal", "donors": {"O of NO₃": 2, "H₂O": 5}, "free_energy_above_it_with_no_outer_waters_kJ_per_mol": {"ωB97M-V": 46.4, "PBE0-D3(BJ)": 8.1, "r²SCAN-D4": 30.3, "LC-ωPBE-D3(BJ)": 45.4}}], "B3LYP-D4_harmonic_wavenumbers_cm⁻¹": "59 63 71 126 134 142 167 195 202 218 226 234 251 266 280 289 346 380 440 464 473 513 523 631 637 684 686 736 783 787 808 814 816 841 864 928 1042 1313 1553 1579 1596 1597 1601 1608 3390 3677 3680 3683 3689 3717 3750 3752 3754 3754", "B3LYP-D4_atoms_Å": "Co 0.000 0.000 0.000; O 0.873 0.892 1.433; N 1.004 0.452 2.660; O 0.757 -0.725 2.924; O 1.388 1.266 3.479; O -1.596 -0.177 1.043; O 1.641 0.130 -0.979; O -0.829 -0.706 -1.587; O 0.466 -1.773 0.520; O -0.589 1.748 -0.536; H -2.256 0.508 0.822; H -2.045 -1.035 0.923; H 1.512 0.349 -1.921; H 2.241 0.809 -0.617; H -0.891 -1.680 -1.572; H -1.740 -0.383 -1.723; H 0.618 -1.735 1.498; H 1.310 -2.052 0.117; H -0.374 1.972 -1.461; H -0.190 2.450 0.013", "its_clusters_with_outer_waters": [{"hydrogen_bonds_given_to_the_outer_waters": 9, "hydrogen_bonds_taken_from_them": 1, "ωB97M-V_charge_on_them_e": 0.82, "B3LYP-D4_bonds_to_the_centre_Å": {"O of NO₃": [1.931], "H₂O": [1.903, 1.912, 1.914, 1.919, 1.927]}, "ωB97M-V_chemical_potential_less_that_with_no_outer_waters_kJ_per_mol": -87.5}], "the_first_cluster's_B3LYP-D4_atoms_Å": "Co 0.000 0.000 0.000; O 0.389 1.414 1.256; N 0.240 1.413 2.538; O -0.077 0.381 3.136; O 0.431 2.481 3.114; O -1.863 0.076 0.487; O 1.869 -0.078 -0.394; O -0.336 -1.251 -1.395; O 0.178 -1.462 1.230; O -0.302 1.393 -1.278; H -2.177 1.023 0.550; H -2.419 -0.350 -0.224; H 2.061 -0.388 -1.322; H 2.328 0.817 -0.292; H 0.202 -2.094 -1.369; H -1.308 -1.462 -1.488; H 0.117 -1.068 2.128; H 1.054 -1.952 1.170; H -0.040 1.114 -2.203; H 0.165 2.260 -1.096; O 1.353 -3.273 -1.509; H 1.785 -3.294 -0.619; H 1.083 -4.181 -1.713; O -0.696 4.468 1.255; H -1.454 3.868 1.072; H -0.223 4.021 1.980; O -2.473 0.210 -3.886; H -1.493 0.274 -3.908; H -2.716 -0.228 -4.715; O 2.359 -2.921 0.989; H 3.208 -2.454 1.029; H 2.420 -3.672 1.637; O 2.495 -4.962 2.762; H 2.608 -5.827 2.337; H 1.683 -5.052 3.286; O 3.058 2.235 -0.105; H 3.784 2.366 -0.735; H 2.359 2.882 -0.369; O 0.872 3.723 -0.798; H 0.318 4.102 -0.060; H 0.858 4.372 -1.517; O 2.325 -1.081 -2.855; H 3.228 -1.099 -3.207; H 2.108 -2.004 -2.591; O -2.933 -1.174 -1.586; H -2.915 -0.695 -2.454; H -3.604 -1.898 -1.643; O 0.319 0.594 -3.738; H 1.048 -0.048 -3.566; H 0.689 1.268 -4.329; O -4.797 -3.165 -1.750; H -5.429 -3.157 -1.014; H -4.406 -4.053 -1.723; O -2.739 2.607 0.682; H -3.131 2.871 -0.167; H -3.467 2.672 1.321"}, {"species": "[Co(NO₃)(OH)(H₂O)₄]⁺", "spin": "singlet", "spins_tried": ["singlet", "quintet"], "coordination_number": 6, "shape": "octahedral", "opposite_each_other": ["H₂O and H₂O", "H₂O and O of NO₃", "H₂O and OH"], "bonds_to_the_centre": [{"donor": "O of NO₃", "B3LYP-D4_lengths_Å": [1.921], "ωB97M-V_bond_orders": [0.36]}, {"donor": "OH", "B3LYP-D4_lengths_Å": [1.838], "ωB97M-V_bond_orders": [0.6]}, {"donor": "H₂O", "B3LYP-D4_lengths_Å": [1.924, 1.932, 1.935, 1.973], "ωB97M-V_bond_orders": [0.34, 0.34, 0.32, 0.26]}], "ωB97M-V_charges_e": {"Co": 1.48, "NO₃": -0.69, "H₂O, on average": 0.19, "OH": -0.54}, "most_positive_proton": {"on": "O", "ωB97M-V_charge_e": 0.45, "B3LYP-D4_bond_length_Å": 0.975}, "ωB97M-V_levels_eV": {"highest filled": -10.673, "lowest empty": -0.711}, "ωB97M-V_dipole_D": 17.57, "ωB97M-V_SMD_solvation_energy_kJ_per_mol": -419.2, "CCSD_T1_diagnostic": 0.0288, "B3LYP-D4_zero_point_energy_kJ_per_mol": 353.1, "symmetry_number": 1, "searched": {"relaxations by the learned potential": 528, "constitutions ranked by DFT": 38, "forms that DFT began to relax": 27}, "other_forms": [{"form": "[Co(NO₃)(OH)(H₂O)₄]⁺", "spin": "quintet", "shape": "octahedral", "donors": {"O of NO₃": 1, "H₂O": 4, "OH": 1}, "free_energy_above_it_with_no_outer_waters_kJ_per_mol": {"ωB97M-V": 8.2, "PBE0-D3(BJ)": -28.9, "r²SCAN-D4": 3.0, "LC-ωPBE-D3(BJ)": 2.7}}, {"form": "[Co(NO₃)(OH)(H₂O)₃]⁺", "spin": "quintet", "shape": "octahedral", "donors": {"O of NO₃": 2, "H₂O": 3, "OH": 1}, "free_energy_above_it_with_no_outer_waters_kJ_per_mol": {"ωB97M-V": 1.5, "PBE0-D3(BJ)": -36.9, "r²SCAN-D4": -5.0, "LC-ωPBE-D3(BJ)": -9.0}}], "B3LYP-D4_harmonic_wavenumbers_cm⁻¹": "53 61 131 137 159 170 180 208 210 218 223 230 246 267 272 278 329 345 420 432 458 486 595 629 663 692 721 741 769 786 794 813 839 860 961 1068 1317 1513 1570 1574 1594 1602 3511 3689 3692 3696 3760 3764 3765 3767 3776", "B3LYP-D4_atoms_Å": "Co 0.000 0.000 0.000; O -1.734 0.558 0.611; N -2.059 1.748 1.019; O -3.132 1.854 1.595; O -1.307 2.705 0.808; O 0.440 1.683 -0.931; O 1.669 -0.743 -0.639; O -0.317 -1.632 0.784; O 0.789 0.633 1.636; O -0.876 -0.604 -1.612; H 1.608 1.145 1.510; H -0.040 2.386 -0.437; H 1.384 1.918 -0.898; H 2.458 -0.260 -0.329; H 1.760 -1.650 -0.294; H -1.150 -1.569 1.278; H 1.021 -0.129 2.198; H -0.286 -0.567 -2.388; H -1.107 -1.545 -1.497", "forms_compared_with_outer_waters": {"about": "Each is from its own search, and as DFT left it. Their free energies are by ωB97M-V and the learned potential's vibrations, and are unsure by about 10 kJ/mol. ", "forms": [{"form": "[Co(NO₃)(OH)(H₂O)₄]⁺", "spin": "singlet", "shape": "octahedral", "donors": {"O of NO₃": 1, "H₂O": 4, "OH": 1}, "free_energy_kJ_per_mol": 0}, {"form": "[Co(NO₃)(OH)(H₂O)₄]⁺", "spin": "quintet", "shape": "octahedral", "donors": {"O of NO₃": 1, "H₂O": 4, "OH": 1}, "free_energy_kJ_per_mol": 39}]}, "its_clusters_with_outer_waters": [{"hydrogen_bonds_given_to_the_outer_waters": 8, "hydrogen_bonds_taken_from_them": 4, "ωB97M-V_charge_on_them_e": 0.38, "B3LYP-D4_bonds_to_the_centre_Å": {"O of NO₃": [1.943], "OH": [1.87], "H₂O": [1.92, 1.928, 1.928, 1.957]}, "ωB97M-V_chemical_potential_less_that_with_no_outer_waters_kJ_per_mol": -46.5}], "the_first_cluster's_B3LYP-D4_atoms_Å": "Co 0.000 0.000 0.000; O -1.866 0.444 0.307; N -2.327 1.606 0.621; O -3.487 1.651 1.037; O -1.637 2.619 0.493; O 0.393 1.664 -0.953; O 1.820 -0.539 -0.336; O -0.287 -1.619 0.890; O 0.447 0.844 1.675; O -0.553 -0.736 -1.685; H 1.208 1.508 1.621; H -0.137 2.366 -0.519; H 1.358 1.947 -0.949; H 2.438 -0.336 0.423; H 1.848 -1.531 -0.410; H -1.240 -1.831 0.974; H 0.739 0.164 2.319; H 0.108 -1.341 -2.129; H -1.405 -1.269 -1.621; O 1.468 -3.231 -0.279; H 2.049 -3.526 0.459; H 0.678 -2.822 0.172; O 2.271 3.713 -3.483; H 2.913 3.599 -4.200; H 1.519 3.110 -3.706; O 1.067 -2.490 -2.885; H 1.864 -2.099 -3.274; H 1.371 -2.926 -2.058; O 1.292 -1.563 2.962; H 0.597 -1.713 2.248; H 0.863 -1.717 3.817; O -2.807 -2.094 -1.573; H -2.740 -2.932 -2.055; H -2.917 -2.345 -0.621; O -2.952 -2.530 1.101; H -3.115 -3.409 1.474; H -3.635 -1.928 1.496; O 2.851 -3.748 2.081; H 2.382 -2.992 2.499; H 3.787 -3.496 2.087; O 0.108 2.010 -3.741; H 0.280 1.181 -4.213; H 0.100 1.760 -2.792; O 2.557 2.406 1.653; H 3.123 1.618 1.792; H 2.716 2.649 0.717; O 2.876 2.526 -1.137; H 2.767 3.014 -1.999; H 3.490 1.799 -1.324; O -4.702 -0.707 2.079; H -4.319 0.107 1.690; H -5.587 -0.777 1.689; O 3.442 -0.221 1.788; H 2.858 -0.725 2.395; H 4.280 -0.708 1.752"}], "notes_on_the_results": {"doubts": ["[Co(NO₃)(OH)(H₂O)₄]⁺: Its closed shell is unstable: letting the spins polarise lowers PBE0's energy by 0.01 eV in a small basis, but the energies are the closed shell's."]}, "run_times": ["a search by a learned potential (OrbMol-v2, with a cheap continuum), with single points by B3LYP-D4 in C-PCM water in PySCF, 3 runs (3 to 23 atoms): 18 to 493 s each on 8 vCPUs (AMD EPYC).", "relaxation of the likeliest forms by B3LYP-D4 in C-PCM water, in PySCF, 8 runs (17 to 20 atoms): 827 to 3,432 s each on 8 vCPUs (AMD EPYC, Intel Xeon).", "a search by a learned potential (OrbMol-v2, with a cheap continuum), with single points and forces by B3LYP-D4 in C-PCM water in PySCF, 6 runs (19 to 20 atoms): 402 to 831 s each on 8 vCPUs (AMD EPYC, Intel Xeon).", "a search by a learned potential (OrbMol-v2, with a cheap continuum and a closed-shell stand-in for the centre), with single points and forces by B3LYP-D4 in C-PCM water in PySCF, 2 runs (19 to 20 atoms): 733 to 1,023 s each on 8 vCPUs (AMD EPYC, Intel Xeon).", "relaxation of the likeliest forms by B3LYP-D4 in C-PCM water, in PySCF (3 atoms): 17 s on 4 vCPUs (AMD EPYC).", "vibrations by B3LYP-D4 in C-PCM water, in PySCF (3 atoms): 5 s on 4 vCPUs (AMD EPYC).", "def2-TZVPD single points in PySCF, in four functionals in SMD water, and in ωB97M-V also in C-PCM and a vacuum, 20 runs (3 to 20 atoms): 11 to 1,626 s each on 4 vCPUs (AMD EPYC, Intel Xeon).", "vibrations by B3LYP-D4 in C-PCM water, in PySCF, 5 runs (16 to 20 atoms): 394 to 674 s each on 16 vCPUs (AMD EPYC, Intel Xeon).", "a search of outer waters by a learned potential (OrbMol-v2, with a cheap continuum), 3 runs (55 to 56 atoms): 1,225 to 1,652 s each on 32 vCPUs (AMD EPYC).", "relaxation with outer waters by B3LYP-D4 in C-PCM water, in PySCF, 3 runs (55 to 56 atoms): 1,280 to 2,057 s each on 16 vCPUs (AMD EPYC).", "vibrations with outer waters by B3LYP-D4 in C-PCM water, in PySCF, 5 runs (55 to 56 atoms): 1,656 to 2,513 s each on 32 vCPUs (AMD EPYC, Intel Xeon).", "def2-TZVPD single points in PySCF, in three functionals in SMD water, 3 runs (55 to 56 atoms): 950 to 1,811 s each on 32 vCPUs (AMD EPYC)."]}